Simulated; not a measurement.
{"molecule": "Si(CH2Ph)Cl3", "what": "The cross section and rate for the ionisation of (benzyl)trichlorosilane by electrons, with its polarisability, in the gas", "formula": "C7H7Cl3Si", "ligands": {"CH2Ph": "benzyl"}, "about": "Each species is calculated as one molecule in vacuum, in its lowest form found. Molecules are chosen to fill series, and some have never been made.", "series": ["The ions of M(CH2Ph)Cl3, in the gas", "The ions of SiCl3X, in the gas", "The ions of Si(CH2Ph)X3, in the gas"], "method": {"structure": "The lowest form found of the neutral, a singlet, from starts that the learned potential OrbMol-v2 proposed. It was relaxed in ωB97X-D3(BJ), in PySCF.", "cross_section": "The binary-encounter-Bethe (BEB) model of Kim and Rudd (Phys. Rev. A 50, 3954), a formula with no fitted constant, on the binding and kinetic energies of Hartree–Fock orbitals from PySCF 2.15.1. Those are in def2-TZVP. The level with the largest share (99%) of the orbital that ωB97X-D3(BJ)'s ion lacks is moved to ωB97M-V's vertical ionisation energy, as is any that lies above that, and the others keep Hartree–Fock's energies, which are often too deep. The rates depend strongly on those levels, so they're rougher than the peak. It's the total over all the ions that a collision gives, but leaves out excitation followed by autoionisation. Orbitals of like energies are listed together. Atoms beyond Ne have that basis uncontracted, and SBKJC core potentials, after Huo and Kim (Chem. Phys. Lett. 319, 576). Ionisation from those cores is left out.", "on_G₀W₀'s_levels": "The same sum, on ωB97X-D3(BJ)'s orbitals in that basis, with their binding energies from PySCF's G₀W₀ (density-fitted, by analytic continuation), and with no level moved. Each estimates a band of the photoelectron spectrum, without spin–orbit coupling, though beyond about 20 eV a real band often breaks up into satellites. Levels that DFT puts deeper than 40 eV only keep DFT's energies, and are marked so. A level's make-up is Löwdin's, in the free atoms' orbitals.", "dipole_and_polarisability": "ωB97M-V without its VV10 term, in PySCF, with all electrons in x2c-TZVPPall and diffuse functions. The polarisability is the electronic part alone, from the dipole in small static fields."}, "checks_against_measurements": ["On 13 measured peak cross sections of main-group molecules (etchants, CO2 and halides of Si, Ga, Ge and Sn), BEB on Hartree–Fock's levels is off by a mean of 1.54 Å² (20.6%), and it misses the limits that were set beforehand (20% in values, 50% in their differences, and 85% of those with the right sign). Its mean signed error is -9.8%, and its largest is 3.71 Å². Its differences between related molecules are 38% off, and 10 of the 11 that are clearly not zero have the right sign. On those 13, BEB on G₀W₀'s levels is off by 22.7%, and misses the limits too. On 7 more (alcohols, oxides of nitrogen and C2H2), which are too few to judge, the two are off by 12.5% and 20.6%, or 16.1% and 19.5% with a rough value for SiMe4.", "The rates, and the cross sections away from the peak, aren't checked.", "On 240 measured photoelectron bands up to 20 eV, of 50 small closed-shell molecules with no metal (matched in order), G₀W₀ is off by a mean of 0.24 eV (1.6%) and at most 1.0 eV, which passes the limit of 3% that was set beforehand. On 58 measured first bands of closed shells, many with heavy atoms, G₀W₀ is off by a mean of 0.15 eV (1.3%) and at most 0.5 eV, which passes the limit of 3% that was set beforehand. Radicals' aren't checked.", "On 16 measured polarisabilities (of hydrides, halides, three metallocenes and OsO4), ωB97M-V is off by a mean of 0.31 Å³ (3.6%), which passes the limit of 6% that was set beforehand, as do its trends. It had no case like this one, so this counts as unchecked."], "vertical_ionisation_energy_eV": {"ωB97M-V": 8.9, "PBE0-D3(BJ)": 8.81, "r²SCAN-D4": 8.71, "B2GP-PLYP-D3(BJ)": 8.96}, "Hartree–Fock_orbitals_[binding_eV,kinetic_eV,electrons]": [[9.0, 29.2, 2, "moved to the ionisation energy"], [9.3, 28.1, 2], [12.4, 25.0, 2], [12.5, 28.6, 2], [12.8, 24.9, 4], [13.5, 28.5, 2], [13.5, 34.1, 2], [13.6, 25.3, 4], [13.9, 30.2, 2], [15.0, 27.9, 2], [15.4, 24.8, 4], [16.0, 27.6, 4], [16.1, 31.6, 2], [17.6, 33.9, 4], [18.8, 22.8, 2], [19.2, 22.8, 2], [22.0, 38.3, 2], [22.7, 38.1, 2], [25.8, 38.2, 2], [27.7, 42.1, 2], [28.8, 38.8, 2], [30.0, 14.9, 4], [31.2, 15.6, 2], [31.7, 36.0, 2], [306.0, 435.9, 14]], "BEB_cross_section_Å²": {"10 eV": 0.315, "12 eV": 1.04, "15 eV": 3.21, "20 eV": 8.85, "30 eV": 17.2, "50 eV": 24.3, "70 eV": 25.8, "100 eV": 25.0, "200 eV": 19.7, "500 eV": 11.4, "1000 eV": 6.89}, "its_peak": {"eV": 74, "Å²": 25.8}, "BEB_rate_coefficient_for_Maxwellian_electrons_m³_per_s": {"kT = 2 eV": {"value": 6.2e-16, "with_the_methods'_highest_and_lowest_ionisation_energies": [6.1e-16, 6.6e-16]}, "kT = 3 eV": {"value": 4.9e-15, "with_the_methods'_highest_and_lowest_ionisation_energies": [4.8e-15, 5e-15]}, "kT = 5 eV": {"value": 3.2e-14, "with_the_methods'_highest_and_lowest_ionisation_energies": [3.2e-14, 3.3e-14]}, "kT = 10 eV": {"value": 1.7e-13, "with_the_methods'_highest_and_lowest_ionisation_energies": [1.7e-13, 1.7e-13]}}, "on_G₀W₀'s_levels": {"G₀W₀_levels_[binding_eV,kinetic_eV,electrons,make-up]": [[9.0, 31.3, 2, "92% C 2p"], [9.3, 30.2, 2, "97% C 2p"], [11.7, 25.3, 2, "100% Cl 3p"], [11.7, 30.5, 2, "48% Cl 3p, 45% C 2p"], [12.0, 25.8, 4, "90% Cl 3p"], [12.4, 35.0, 4, "58% C 2p, 20% H 1s"], [12.7, 25.0, 2, "66% C 2p, 24% Cl 3p"], [12.8, 24.2, 4, "89% Cl 3p"], [13.8, 30.2, 2, "45% C 2p, 28% Cl 3p"], [14.2, 29.1, 2, "42% Cl 3p, 39% C 2p"], [14.3, 24.6, 2, "43% C 2p, 35% Cl 3p"], [14.7, 29.9, 4, "50% C 2p, 25% Cl 3p"], [14.8, 25.6, 2, "44% C 2p, 31% Cl 3p"], [15.9, 33.5, 4, "60% C 2p, 22% H 1s"], [17.2, 25.7, 2, "49% C 2p, 22% H 1s"], [17.6, 20.7, 2, "33% Cl 3p, 28% C 2p"], [19.3, 38.6, 2, "51% C 2p, 28% C 2s"], [19.9, 38.6, 2, "53% C 2p, 29% C 2s"], [22.3, 39.2, 2, "47% C 2s, 27% C 2p"], [23.8, 42.9, 2, "59% C 2s, 27% C 2p"], [24.5, 39.2, 2, "58% C 2s, 23% C 2p"], [25.3, 15.0, 4, "85% Cl 3s"], [26.4, 30.0, 2, "45% C 2s, 28% Cl 3s"], [26.6, 21.9, 2, "44% Cl 3s, 29% C 2s"], [279.9, 435.4, 14, "99% C 1s", "DFT's"]], "BEB_cross_section_Å²": {"10 eV": 0.276, "12 eV": 1.02, "15 eV": 4.24, "20 eV": 11.0, "30 eV": 20.5, "50 eV": 28.1, "70 eV": 29.4, "100 eV": 28.2, "200 eV": 21.9, "500 eV": 12.6, "1000 eV": 7.59}, "its_peak": {"eV": 70, "Å²": 29.4}, "BEB_rate_coefficient_for_Maxwellian_electrons_m³_per_s": {"kT = 2 eV": 7.3e-16, "kT = 3 eV": 5.9e-15, "kT = 5 eV": 3.9e-14, "kT = 10 eV": 2.1e-13}, "agreement": "Its first level, at 9.01 eV, is 1% above ωB97M-V's vertical ionisation energy. Its peak is 14% above that on Hartree–Fock's levels, and its rate at kT = 3 eV is 22% above theirs."}, "in_ωB97M-V": {"dipole_moment_D": 1.81, "mean_polarisability_Å³": 21.5}, "atoms_in_ωB97X-D3(BJ)_Å": "Si 0.000 0.000 0.000; C -1.865 -0.703 -2.984; C -2.084 -1.670 -3.966; C -1.013 -2.175 -4.705; C 0.278 -1.705 -4.457; C 0.495 -0.737 -3.475; C -0.574 -0.223 -2.729; C -0.332 0.795 -1.639; H -2.709 -0.314 -2.407; H -3.099 -2.031 -4.154; H -1.184 -2.934 -5.473; H 1.123 -2.093 -5.031; H 1.509 -0.375 -3.283; H 0.535 1.434 -1.870; H -1.202 1.458 -1.507; Cl 0.322 1.434 1.409; Cl 1.646 -1.188 -0.090; Cl -1.581 -1.132 0.590", "run_times": ["ωB97X-D3(BJ) relaxations of a neutral species, with its vibrations, and its single points in four functionals and with spin–orbit coupling, and its ions at that structure, its Hartree–Fock orbitals and its dipole in small fields, in PySCF (18 atoms): 644 s on 16 vCPUs (AMD EPYC).", "ωB97X-D3(BJ) single points of a neutral and its cation, with the neutral's Hartree–Fock orbitals and G0W0 levels, in PySCF (18 atoms): 312 s on 16 vCPUs (Intel Xeon)."]}